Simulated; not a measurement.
{"formula": "BiHgN", "space_group": "P-1", "property": "relaxed structure and formation energy", "method": {"name": "r²SCAN+rVV10", "program": "dft", "known_error": "On layered crystals in our tests, it missed measured formation enthalpies by 0.08 eV per atom and volumes by 1.9% on average. Its competing phases and elements may have used one too. Put on one zero, their energies agreed within 0.13 meV per atom in nine of ten, but about one magnetic run in fifty ended in another state."}, "notes": ["DFT took every step of the relaxation. No distortion of lower symmetry was looked for, except any that an order of spins or orbitals brings, so the crystal may be unstable against one.", "The values with spin–orbit coupling rest on a further run, with no atom moved. All the others leave it out.", "The hull is built from a list of measured and predicted phases of these elements, in the same method. Most of those were relaxed by a learned potential and then loosely by DFT, which in a few left the potential's cell as it was.", "Without spin–orbit coupling, which lowers free atoms of Tl, Pb, Bi and Po, the cohesive energy is too high.", "The states at the Fermi level are averaged over about 0.1 eV.", "A label such as Bi1 counts that element's sites, in the structure's order.", "The formation energy is relative to rhombohedral Bi, solid Hg and N₂ molecules.", "Our list of phases has no other structure of this formula, so none was compared."], "caution": "Some of these results are doubtful; see the notes after them.", "values": {"formation_energy_eV_per_atom": 0.112, "energy_above_hull_meV_per_atom": 128, "cohesive_energy_eV_per_atom": 2.58, "band_gap_eV": 0.0, "states_at_fermi_level_per_eV_per_atom": 0.17, "unenhanced_sommerfeld_coefficient_mJ_per_K2_per_mol_of_atoms": 0.41, "density_g_per_cm3": 7.79, "volume_Å3_per_atom": 30.1, "magnetic_order": "none", "formation_energy_with_spin_orbit_eV_per_atom": 0.12, "band_gap_with_spin_orbit_eV": 0.0, "states_at_fermi_level_with_spin_orbit_per_eV_per_atom": 0.26, "dimensions_of_bonding": 2, "is_polar": false, "nearest_neighbours_Å": {"N–N": 1.1, "Bi–Hg": 2.95, "Hg–Hg": 3.02}, "neighbours": {"Bi1": "4 Hg (3 at 2.99 to 3.25 and 1 at 3.69 Å) and 3 Bi (1 at 2.99 and 2 at 3.35 Å)", "Bi2": "2 Hg at 2.95 and 3.07 Å and 3 Bi (1 at 2.99 and 2 at 3.35 Å)", "Hg1": "3 Bi (1 at 2.95, 1 at 2.99 and 1 at 3.69 Å) and 3 Hg (1 at 3.02 and 2 at 3.35 Å)", "Hg2": "4 Hg (1 at 3.06, 2 at 3.35 and 1 at 3.39 Å) and 3 Bi (1 at 3.07, 1 at 3.23 and 1 at 3.25 Å)", "N1": "1 N at 1.10 Å", "N2": "1 N at 1.10 Å"}, "lowest_mixture_of_other_formulas": [{"formula": "N2", "space_group": "P4_2/mnm", "share_of_atoms": 0.333, "formation_energy_eV_per_atom": -0.047, "structure_is_from": "the Materials Project"}, {"formula": "Bi", "share_of_atoms": 0.333}, {"formula": "Hg", "share_of_atoms": 0.333}], "energy_above_that_mixture_meV_per_atom": 128}, "structure": {"cell": {"a": 3.345, "b": 9.539, "c": 11.54, "alpha": 80.81, "beta": 92.31, "gamma": 84.49}, "sites": [["Bi", "2i", -0.2078, 0.3354, 0.2781], ["Bi", "2i", 0.3312, 0.3454, 0.7722], ["Hg", "2i", 0.1153, 0.3407, 0.5223], ["Hg", "2i", 0.247, 0.3544, 0.035], ["N", "2i", 0.0224, 0.9971, 0.0477], ["N", "2i", 0.4781, 0.0031, 0.4523]], "relaxed_in": "r²SCAN+rVV10", "before_relaxation": {"source": "a calculated one from the Alexandria database", "space_group": "P-1", "cell": {"a": 3.325, "b": 11.412, "c": 12.399, "alpha": 88.07, "beta": 87.38, "gamma": 84.08}, "sites": [["Bi", "2i", 0.0456, 0.3644, 0.2537], ["Bi", "2i", 0.048, 0.3674, 0.7535], ["Hg", "2i", 0.0454, 0.358, 0.5037], ["Hg", "2i", 0.0512, 0.3582, 0.0037], ["N", "2i", 0.004, 0.9816, 0.0422], ["N", "2i", 0.4942, 0.0197, 0.4583]]}}, "notes_on_the_results": {"notes": ["The crystal's relaxation moved far from the starting structure.", "The strongest bonds, judged by their lengths, form layers and separate N₂ groups, and the shortest contact between those is N–N at 3.35 Å. That joins two of one kind.", "No lower state came from starting with parallel spins."]}, "run_times": {"relaxation_and_ground_state": ["The learned potential PET-MAD, first guess at the structure, which DFT may not use (12 atoms): 17 s on 4 vCPUs (AMD EPYC).", "r²SCAN+rVV10 single point, 8 runs (12 atoms): from 8 s (20 k-points, spin-polarised) to 16 s (126 k-points, spin-polarised, light settings) on 16 vCPUs (AMD EPYC), summing to 84 s.", "r²SCAN+rVV10 relaxation, 7 runs (12 atoms): from 31 s (40 k-points, 12 steps) to 66 s (288 k-points, 9 steps) on 16 vCPUs (AMD EPYC), summing to 6.0 min.", "r²SCAN+rVV10 single point with band energies (12 atoms, 144 k-points, bands at 379 k-points): 28 s on 16 vCPUs (AMD EPYC).", "r²SCAN+rVV10 single point with density of states (12 atoms, 72 k-points, 576-point k-mesh for the density of states): 16 s on 16 vCPUs (AMD EPYC).", "r²SCAN+rVV10+SOC single point with density of states (12 atoms, 72 k-points, 576-point k-mesh for the density of states): 88 s on 16 vCPUs (AMD EPYC).", "Together these used 2.6 vCPU-hours."]}}